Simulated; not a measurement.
{"formula": "SrCa3O4", "space_group": "Pm-3m", "property": "point defect", "of": {"defect": "Ca on Sr's site"}, "method": {"name": "HSE06 supercell at one k-point, with the atoms held where r²SCAN left them after a search in PBEsol, and corrected for its size", "program": "VASP 6.6.1, with our DFT code for the band gap and the permittivities, and pydefect 0.10.1 for the correction"}, "notes": ["An electron that might trap itself beside it wasn't sought. Only the nearest neighbours are listed, so longer bonds may be left out.", "The remaining notes are on the crystal's structure and ground state.", "The gap in r²SCAN is typically 20 to 30% too narrow, by our tests."], "caution": "Some of these results are doubtful; see the notes after them.", "structure": {"cell": {"a": 4.901}, "sites": [["Sr", "1a", 0, 0, 0], ["Ca", "3c", 0, 0.5, 0.5], ["O", "1b", 0.5, 0.5, 0.5], ["O", "3d", 0.5, 0, 0]], "relaxed_in": "r²SCAN", "starting_structure": "a calculated one from the Materials Project"}, "values": {"host_band_gap_eV": 5.03, "stable_charges": [0], "further_charges_may_be_stable": true, "transition_levels": []}, "ground_state": {"method": "r²SCAN", "program": "our DFT code", "energy_above_hull_meV_per_atom": 45, "magnetic_order": "none"}, "notes_on_the_results": {"notes": ["Charges from +2 to −2 were calculated, in a supercell of 64 atoms whose images lie 9.8 Å apart. There, at one mean-value k-point, away from Γ, VASP relaxed 16 defect structures with PBEsol, and then, with r²SCAN, the best at each charge that the defect held. A relaxation stops, often at its first step in the second functional, once it is predicted to gain under 4 meV more in the first or 8 meV in the second, and that gain is counted. One that runs out of steps may have up to 50 meV left. The size correction (after Kumagai and Oba) uses a static permittivity of 18.2.", "VASP then ran HSE06 on two of the defect's structures and on the perfect cell, with the atoms held. Those are the states that were stable in r²SCAN or might become so, and the hybrid hasn't tested any other charge. The valence-band top is the perfect cell's highest level, moved by r²SCAN's step from its k-point to the true top, and the gap of 5.0 eV is HSE06's by our DFT code.", "The study in r²SCAN has these doubts. A hole traps itself beside it by 0.22 eV, and in the perfect crystal by 0.41 eV, so the defect hardly binds it, and the energy and levels at a charge of +1 aren't counted. The hybrid ran only on its structures, so a level beside a charge of +1 isn't settled here either.", "The defect is neutral at every Fermi level, with no level found in the gap. No positive state was found to be stable in the gap (though the crossing (+1/0) lies only 0.23 eV inside the valence band). No negative state was found to be stable in the gap.", "Counting from the valence-band top, the study from r²SCAN's energies, in the same gap, has (+1/0) at 0.22 eV. That study's energy at a charge of +1 isn't plain r²SCAN's, whose self-interaction tends to spread a carrier. The trapped hole's energy is taken from its orbital, as calculated in the same structure without that carrier. Not all of that study's levels are settled.", "At a charge of 0, it has 6 O at 2.38 Å, where Sr had 6 O at 2.45 Å.", "HSE06 often makes so wide a gap too narrow, by a few tenths of an eV or, in the widest, by over 2 eV, so levels may lie further from one edge or both than is given, and one just inside the true gap may be missed."], "on_the_method": {"known_error": "This sort of defect wasn't checked systematically, but donors' levels deeper than 0.1 eV were 0.3 eV from measured ones on average, and anion vacancies' 0.5 eV."}}, "run_times": {"this_property": ["Our DFT code, r²SCAN single point (8 atoms, 5×5×5 k-mesh): 4 s on 4 vCPUs (Intel Xeon 6975P-C).", "Our DFT code, HSE06 single point (8 atoms, 54 k-points): 6 s on 16 vCPUs (Intel Xeon).", "Our DFT code, r²SCAN single point with band energies (8 atoms, 256 k-points, bands at 4 k-points): 6 s on 4 vCPUs (Intel Xeon 6975P-C).", "Our DFT code, r²SCAN DFPT Γ-point phonons, permittivity and Born charges with their ground state (8 atoms, 5×5×5 k-mesh, further k-points of its own for the field's response): 37 s on 4 vCPUs (Intel Xeon Platinum 8375C).", "pydefect, finite-size charge corrections, 16 runs: 2 to 4 s each on 4 vCPUs (AMD EPYC), summing to 44 s.", "Its runs, timed or not, include those on the perfect crystal, and the semilocal search for the defect's structures."]}}